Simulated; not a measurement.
{"material": "amorphous SiO₂/largely crystalline HfO₂ with an oxide layer of 50% Hg and 50% Mo", "family": "dipole layers between amorphous silica and largely crystalline hafnia", "design": {"dopant": "Mo", "codopant": "Hg", "share": 50}, "added_cations_1e14_per_cm2": {"Hg": 3.63, "Mo": 3.63}, "method": "Learned potentials made this structure. NEP89 quenched the two films, and PET-MAD relaxed them, and then, with every mass set to 25 u, melted the middle of the stack at 5000 K, held it at 3200 K for 4.5 ps, cooled it to 1400 K in 9 ps and then to 100 K, and relaxed it. r²SCAN at 500 eV (PAW, Γ point, dipole correction) then relaxed it for up to 12 steps, towards 0.12 eV/Å. Atoms tagged 0 stayed where the potentials put them, and those tagged 2 moved as one body. The undoped stacks' and crystalline oxides' values were calculated beforehand in the DFT code, with the same PAW files. A threshold shift is the vacuum step of a blank, which is the same stack with a layer of HfO₂, less this stack's.", "check_against_measurements": "This method missed its check: for six elements, differences between mean shifts were 0.32 V off, where 0.25 was allowed and predicting no change gives 0.44. That supports a large change's direction, and not its size. The other quantities are unchecked. No measured shift was compared for Hg. No measured shift was compared for Mo.", "limits": "There is no silicon channel, gate metal or fixed charge, and the layer was put at the interface by hand. The potentials have no explicit long-range electrostatics. PET-MAD's energies favour large dipoles more than r²SCAN's do, so it probably exaggerates differences between layers. The slab's free faces can set its gap. The melt's height is fixed by an assumed volume for each oxide, which the added thickness mostly repeats.", "note": "This is one small glass. Its step scatters from glass to glass by 0.6 to 1.2 V, depending on the layer, so only the mean of many is a prediction. A state's shares are as the DFT code divides it among the atoms, and another division would give other shares.", "zero_of_the_shifts": "The blank only adds HfO₂ to HfO₂, which should shift nothing, yet its vacuum step lies 0.26 ± 0.05 V from that of the stack with no layer, for an unknown cause. So the zero of these shifts is unsure by about that much, and those from the blank were mostly more negative than the measured ones.", "threshold_shift_of_all_cells_V": {"mean": -0.669, "standard_error": 0.073, "cells": 98, "mean_from_the_stack_with_no_layer": -0.416}, "r2SCAN": {"vacuum_step_hafnia_less_silica_eV": -0.51, "slab_gap_eV": 1.205, "highest_filled_state_shares": {"O": 0.9, "Si": 0.0, "Hf": 0.0, "Hg": 0.09, "Mo": 0.0}, "lowest_empty_state_shares": {"O": 0.35, "Si": 0.01, "Hf": 0.01, "Hg": 0.32, "Mo": 0.31}, "threshold_shift_V": -0.855, "largest_force_left_eV_per_angstrom": 0.117, "dopants": {"Hg": {"effective_coordination_number": 3.63, "oxygen_bond_angstrom": 2.38, "share_of_its_oxygens_on_Si": 0.5, "share_of_its_oxygens_on_Hf": 0.29}, "Mo": {"effective_coordination_number": 4.1, "oxygen_bond_angstrom": 1.8, "share_of_its_oxygens_on_Si": 0.28, "share_of_its_oxygens_on_Hf": 0.44}}, "Si_O_Si_bridges": 43, "oxygens_on_one_Si": 10, "O_O_bonds": 1}, "structure_from_the_learned_potentials": {"cell_angstrom": [10.5, 10.5, 30.0], "elements": "O O O O O Si Si O Si Si Si Si O O O O O O Si O O O Si O Si Si O Si Si O O O O O O Si O O O O Si O O O O Si Si Si O O O Si Si Si O O O O O O O Si O O O Si O O Si Si O O Hf O O O Hf Hf O O O O Hf O O Hf O O Hf O Hf O O O Hf O O O O O Hf Hf O O O O O O O Hf O O O O O O O Hf Hf Hf Hf O O O O O Hf O O Hf Hf O O Hf Hf O O Hf Hf O Hf Hf O O O Hg Hg O Mo O O O O O Hg Mo Mo O O O Hg O O O O Mo O O", "tags": "000111011101001011000011101100111010001100010100101011000010011110001111122112112121112111222211122221122222211211121122211122222212112112111221111111111111111111111111", "positions_angstrom": [[0.65, 7.372, 8.632], [7.923, 1.244, 8.861], [8.606, 9.774, 5.848], [8.703, 2.044, 15.058], [3.255, 9.737, 10.481], [7.177, 7.298, 9.922], [7.054, 9.508, 6.29], [5.872, 8.342, 10.14], [8.347, 2.795, 9.216], [4.927, 9.631, 10.635], [3.577, 5.791, 7.223], [3.131, 0.618, 15.533], [9.646, 9.429, 8.155], [1.666, 3.479, 5.296], [5.162, 1.728, 13.118], [0.365, 2.667, 7.394], [1.296, 1.2, 11.197], [2.552, 5.391, 11.428], [6.63, 6.561, 7.026], [2.725, 1.775, 6.917], [2.504, 6.864, 6.624], [7.392, 6.573, 8.47], [2.205, 3.442, 14.976], [5.254, 9.752, 12.212], [1.029, 9.897, 17.389], [6.426, 0.661, 8.598], [5.514, 0.443, 9.897], [5.195, 0.163, 13.556], [10.016, 9.482, 6.587], [9.395, 3.806, 5.523], [9.851, 2.647, 9.832], [8.697, 7.951, 10.127], [9.851, 6.521, 16.032], [0.58, 0.2, 6.404], [3.712, 10.339, 14.21], [1.262, 1.297, 7.407], [8.175, 3.65, 7.836], [7.003, 2.709, 5.597], [7.256, 3.475, 10.267], [5.705, 4.198, 12.418], [0.353, 3.848, 6.247], [1.536, 0.612, 8.836], [5.041, 6.431, 7.314], [1.768, 6.2, 14.286], [3.737, 4.37, 6.477], [6.136, 4.501, 10.872], [5.783, 1.675, 5.906], [3.136, 2.977, 5.912], [6.562, 9.452, 20.661], [4.432, 2.27, 5.179], [2.146, 1.842, 15.207], [7.929, 3.869, 6.25], [3.063, 4.626, 10.035], [1.724, 10.409, 10.274], [6.676, 9.743, 7.863], [6.801, 7.912, 6.121], [5.627, 1.62, 7.54], [6.175, 0.134, 5.464], [6.753, 6.028, 10.881], [0.434, 5.36, 6.864], [0.163, 8.031, 6.171], [10.109, 8.441, 9.368], [0.601, 9.228, 10.411], [4.689, 4.37, 10.11], [0.925, 8.274, 17.554], [0.928, 6.899, 7.077], [2.892, 5.455, 8.654], [7.207, 5.324, 6.139], [5.075, 3.272, 13.59], [0.793, 2.675, 10.63], [2.121, 3.299, 9.86], [2.344, 10.063, 16.437], [8.454, 10.344, 20.711], [1.667, 0.038, 22.808], [10.412, 8.143, 24.818], [6.922, 6.717, 21.211], [8.38, 5.478, 20.587], [3.415, 1.454, 23.292], [5.192, 0.263, 18.499], [7.009, 1.451, 21.109], [6.916, 0.084, 24.763], [3.876, 9.376, 20.51], [10.413, 6.703, 23.295], [9.922, 8.986, 13.12], [0.914, 3.849, 14.098], [7.264, 2.759, 19.398], [5.163, 7.817, 23.005], [1.238, 0.199, 18.826], [1.962, 10.264, 20.718], [8.742, 1.112, 19.132], [5.164, 9.29, 24.393], [8.675, 5.289, 22.809], [3.414, 0.085, 24.764], [8.661, 7.815, 23.007], [0.128, 2.394, 19.646], [10.36, 2.671, 17.702], [6.667, 6.117, 16.468], [6.91, 8.143, 24.821], [5.164, 2.568, 23.001], [6.915, 5.333, 24.764], [5.164, 4.04, 24.392], [2.204, 5.36, 20.313], [9.142, 8.887, 19.681], [10.417, 5.334, 24.768], [3.414, 5.335, 24.766], [3.415, 8.145, 24.819], [8.675, 0.037, 22.809], [1.666, 5.287, 22.809], [10.416, 0.083, 24.766], [0.094, 7.611, 19.378], [7.122, 2.158, 17.489], [8.664, 2.566, 23.006], [3.518, 6.715, 21.212], [1.383, 8.433, 20.516], [8.483, 4.427, 16.559], [1.663, 7.816, 23.008], [2.957, 2.179, 18.118], [9.039, 1.479, 17.045], [3.412, 6.705, 23.294], [6.912, 6.704, 23.295], [1.664, 9.29, 24.394], [8.825, 6.404, 18.664], [6.914, 4.694, 19.359], [10.496, 0.923, 21.115], [5.169, 0.041, 22.808], [10.416, 2.893, 24.816], [8.664, 9.289, 24.394], [6.912, 2.894, 24.817], [1.667, 2.566, 23.004], [1.666, 4.039, 24.393], [1.666, 6.23, 16.588], [3.416, 2.894, 24.818], [3.768, 5.062, 19.217], [4.93, 5.762, 17.822], [6.913, 1.456, 23.293], [9.058, 3.541, 20.258], [10.165, 10.407, 16.696], [8.668, 4.039, 24.393], [5.191, 7.786, 20.66], [1.506, 3.541, 20.326], [5.129, 0.52, 20.596], [10.416, 1.452, 23.292], [5.165, 5.29, 22.807], [4.957, 3.779, 17.148], [7.993, 8.394, 16.791], [2.262, 8.387, 13.372], [4.554, 6.951, 13.136], [0.583, 9.658, 13.543], [7.919, 3.67, 15.082], [0.501, 3.764, 11.754], [6.093, 3.483, 14.842], [3.334, 1.253, 21.188], [5.507, 7.412, 18.778], [5.237, 2.42, 19.572], [8.242, 9.698, 13.923], [1.148, 5.234, 12.782], [4.601, 2.17, 17.784], [10.388, 6.254, 12.377], [10.266, 6.3, 20.955], [1.244, 5.974, 18.605], [6.414, 9.468, 17.563], [2.116, 4.328, 16.31], [3.584, 3.709, 14.057], [8.454, 4.598, 13.786], [6.403, 10.247, 14.54], [8.335, 6.62, 16.928], [3.536, 6.662, 16.75], [4.524, 1.177, 16.156]]}, "structure_after_r2SCAN": {"cell_angstrom": [10.5, 10.5, 30.0], "elements": "O O O O O Si Si O Si Si Si Si O O O O O O Si O O O Si O Si Si O Si Si O O O O O O Si O O O O Si O O O O Si Si Si O O O Si Si Si O O O O O O O Si O O O Si O O Si Si O O Hf O O O Hf Hf O O O O Hf O O Hf O O Hf O Hf O O O Hf O O O O O Hf Hf O O O O O O O Hf O O O O O O O Hf Hf Hf Hf O O O O O Hf O O Hf Hf O O Hf Hf O O Hf Hf O Hf Hf O O O Hg Hg O Mo O O O O O Hg Mo Mo O O O Hg O O O O Mo O O", "tags": "000111011101001011000011101100111010001100010100101011000010011110001111122112112121112111222211122221122222211211121122211122222212112112111221111111111111111111111111", "positions_angstrom": [[0.65, 7.372, 8.632], [7.923, 1.244, 8.861], [8.606, 9.774, 5.848], [9.323, 1.644, 15.196], [3.268, 9.717, 10.442], [7.185, 7.294, 9.914], [7.054, 9.508, 6.29], [5.851, 8.29, 10.031], [8.386, 2.789, 9.21], [4.931, 9.571, 10.578], [3.577, 5.791, 7.223], [3.797, 0.402, 15.699], [9.646, 9.429, 8.155], [1.666, 3.479, 5.296], [5.568, 1.571, 12.996], [0.365, 2.667, 7.394], [1.32, 1.198, 11.195], [2.657, 5.371, 11.456], [6.63, 6.561, 7.026], [2.725, 1.775, 6.917], [2.504, 6.864, 6.624], [7.392, 6.573, 8.47], [2.778, 3.186, 15.065], [5.334, 9.592, 12.129], [1.776, 9.567, 17.552], [6.426, 0.661, 8.598], [5.523, 0.416, 9.893], [5.605, 0.003, 13.434], [10.016, 9.482, 6.587], [9.395, 3.806, 5.523], [9.887, 2.679, 9.855], [8.707, 7.951, 10.128], [10.517, 6.16, 16.193], [0.58, 0.2, 6.404], [4.266, 10.182, 14.317], [1.262, 1.297, 7.407], [8.175, 3.65, 7.836], [7.003, 2.709, 5.597], [7.31, 3.474, 10.244], [6.004, 4.119, 12.454], [0.353, 3.848, 6.247], [1.536, 0.612, 8.836], [5.041, 6.431, 7.314], [2.272, 5.973, 14.388], [3.737, 4.37, 6.477], [6.228, 4.501, 10.892], [5.783, 1.675, 5.906], [3.136, 2.977, 5.912], [7.383, 9.032, 20.76], [4.432, 2.27, 5.179], [2.774, 1.601, 15.386], [7.929, 3.869, 6.25], [3.128, 4.627, 10.046], [1.738, 10.4, 10.28], [6.676, 9.743, 7.863], [6.801, 7.912, 6.121], [5.627, 1.62, 7.54], [6.175, 0.134, 5.464], [6.818, 6.031, 10.89], [0.434, 5.36, 6.864], [0.163, 8.031, 6.171], [10.114, 8.445, 9.366], [0.601, 9.239, 10.385], [4.752, 4.382, 10.17], [1.673, 7.942, 17.694], [0.928, 6.899, 7.077], [2.892, 5.455, 8.654], [7.207, 5.324, 6.139], [5.582, 3.07, 13.606], [0.835, 2.685, 10.663], [2.16, 3.316, 9.883], [3.061, 9.786, 16.578], [9.285, 9.948, 20.861], [2.516, -0.423, 22.962], [11.26, 7.682, 24.972], [7.782, 6.296, 21.367], [9.229, 5.014, 20.769], [4.264, 0.994, 23.445], [5.886, -0.122, 18.635], [7.83, 1.009, 21.267], [7.765, -0.376, 24.916], [4.705, 8.924, 20.69], [11.262, 6.242, 23.448], [10.526, 8.861, 13.091], [1.518, 3.559, 14.122], [8.082, 2.325, 19.595], [6.012, 7.357, 23.158], [2.028, -0.165, 18.996], [2.786, 9.801, 20.888], [9.561, 0.694, 19.262], [6.013, 8.83, 24.547], [9.524, 4.828, 22.962], [4.263, -0.375, 24.918], [9.51, 7.354, 23.16], [0.981, 1.965, 19.772], [11.113, 2.316, 17.844], [7.334, 5.801, 16.567], [7.759, 7.683, 24.974], [6.012, 2.108, 23.155], [7.764, 4.873, 24.917], [6.013, 3.58, 24.545], [2.914, 5.013, 20.478], [9.931, 8.479, 19.84], [11.266, 4.874, 24.922], [4.263, 4.875, 24.92], [4.264, 7.684, 24.972], [9.524, -0.423, 22.962], [2.515, 4.827, 22.963], [11.265, -0.378, 24.92], [0.861, 7.209, 19.505], [7.881, 1.77, 17.668], [9.513, 2.106, 23.16], [4.371, 6.242, 21.363], [2.231, 7.966, 20.596], [9.086, 4.059, 16.644], [2.512, 7.355, 23.161], [3.727, 1.902, 18.307], [9.792, 1.133, 17.185], [4.261, 6.245, 23.447], [7.76, 6.244, 23.448], [2.513, 8.83, 24.547], [9.559, 5.969, 18.823], [7.75, 4.226, 19.653], [11.33, 0.491, 21.266], [6.018, -0.419, 22.962], [11.265, 2.433, 24.969], [9.513, 8.829, 24.547], [7.761, 2.434, 24.971], [2.516, 2.105, 23.158], [2.515, 3.579, 24.547], [2.265, 5.942, 16.721], [4.265, 2.433, 24.971], [4.398, 4.763, 19.234], [5.524, 5.456, 17.838], [7.762, 0.996, 23.446], [9.914, 3.08, 20.432], [10.909, 10.054, 16.858], [9.516, 3.579, 24.546], [6.032, 7.325, 20.815], [2.304, 3.168, 20.463], [5.936, 0.081, 20.744], [11.264, 0.992, 23.445], [6.014, 4.83, 22.961], [5.778, 3.45, 17.316], [8.714, 7.998, 17.055], [2.656, 8.191, 13.727], [5.044, 6.831, 13.854], [1.206, 9.629, 13.307], [8.509, 3.256, 15.189], [0.603, 3.723, 11.853], [6.693, 3.127, 14.794], [4.144, 0.804, 21.326], [6.253, 6.96, 18.912], [6.039, 2.01, 19.736], [8.818, 9.635, 13.73], [1.438, 5.069, 12.918], [5.37, 1.847, 17.962], [10.646, 6.118, 12.798], [11.152, 5.856, 21.082], [1.93, 5.592, 18.702], [7.159, 9.076, 17.809], [2.672, 4.056, 16.399], [4.158, 3.505, 14.216], [9.1, 4.127, 13.883], [6.93, 10.084, 14.228], [9.006, 6.22, 17.106], [4.165, 6.383, 16.76], [5.212, 0.903, 16.311]]}, "run_times": ["melt and quench of 2 cells with the learned potential PET-MAD, 64 runs (168 atoms): 3,523 to 6,731 s each on 4 vCPUs (AMD EPYC, Intel Xeon).", "r²SCAN relaxation, 121 runs (168 atoms): 166 to 1,417 s each on 16 vCPUs (AMD EPYC, Intel Xeon).", "HSE06 single point, 3 runs (168 atoms): 482 to 1,076 s each on 16 vCPUs (AMD EPYC, Intel Xeon)."]}